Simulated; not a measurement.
{"formula": "BaP2", "space_group": "Pc", "property": "relaxed structure and formation energy", "method": {"name": "r²SCAN+rVV10", "program": "dft", "known_error": "On compounds with a large volume per atom in our tests, it missed measured formation enthalpies by 0.06 eV per atom and volumes by 1.7% on average. Its competing phases and elements may have used any of our builds. Put on one zero, their energies agreed within 0.13 meV per atom in nine of ten, but about one magnetic run in fifty ended in another state."}, "notes": ["A learned potential took the relaxation's first steps, and DFT finished it. No distortion of lower symmetry was looked for, except any that an order of spins or orbitals brings, so the crystal may be unstable against one.", "The hull is built from a list of measured and predicted phases of these elements, in the same method. Most of those were relaxed by a learned potential and then loosely by DFT, which in a few left the potential's cell as it was.", "A label such as Ba1 counts that element's sites, in the structure's order.", "The formation energy is relative to bcc Ba and black P (measured enthalpies usually start from red P or else from white P, which lies higher)."], "caution": "Some of these results are doubtful; see the notes after them.", "values": {"formation_energy_eV_per_atom": -1.017, "energy_above_hull_meV_per_atom": 0, "cohesive_energy_eV_per_atom": 4.12, "band_gap_eV": 0.72, "gap_is_direct": true, "least_direct_gap_eV": 0.72, "density_g_per_cm3": 4.14, "volume_Å3_per_atom": 26.62, "magnetic_order": "none", "dimensions_of_bonding": 3, "is_polar": false, "nearest_neighbours_Å": {"P–P": 2.19, "Ba–P": 3.23}, "neighbours": {"Ba1 and Ba3": "12 P at 3.23 to 3.94 Å", "Ba2": "6 P (2 at 3.24, 2 at 3.25 and 2 at 3.28 Å) [BaP₆ octahedron, angles 83 to 96°; 4 more P at 4.03 to 4.12 Å]", "P1, P2, P4 and P5": "2 P at 2.19 to 2.25 Å (111 to 115° apart) and 4 Ba at 3.23 to 3.41 Å", "P3 and P6": "2 P at 2.21 to 2.25 Å (110° apart) and 5 Ba at 3.28 to 3.91 Å"}, "lowest_mixture_of_other_formulas": [{"formula": "Ba5P9", "space_group": "Fdd2", "share_of_atoms": 0.778, "formation_energy_eV_per_atom": -1.058, "structure_is_from": "the Materials Project"}, {"formula": "BaP3", "space_group": "C2/m", "share_of_atoms": 0.222, "formation_energy_eV_per_atom": -0.849, "structure_is_from": "the Materials Project"}], "energy_above_that_mixture_meV_per_atom": -5}, "structure": {"cell": {"a": 6.425, "b": 12.165, "c": 7.712, "beta": 127.36}, "sites": [["Ba", "2a", 0, 0.0887, 0], ["Ba", "2a", 0.2734, 0.2521, 0.6042], ["Ba", "2a", 0.5463, 0.4106, 0.2132], ["P", "2a", 0.0966, 0.4581, 0.2756], ["P", "2a", 0.4494, 0.047, 0.9341], ["P", "2a", 0.5906, 0.1221, 0.4574], ["P", "2a", 0.7056, 0.1424, 0.236], ["P", "2a", 0.8416, 0.3578, -0.0189], ["P", "2a", 0.951, 0.3743, 0.7549]], "relaxed_in": "r²SCAN+rVV10", "before_relaxation": {"source": "a guess, made by putting other elements into another crystal's structure, and relaxing or resizing it with learned potentials", "space_group": "Pc", "cell": {"a": 6.368, "b": 12.199, "c": 7.758, "beta": 127.3}, "sites": [["Ba", "2a", 0, 0.0881, 0], ["Ba", "2a", 0.2658, 0.272, 0.5813], ["Ba", "2a", 0.5364, 0.4102, 0.2065], ["P", "2a", 0.0879, 0.4877, 0.2426], ["P", "2a", 0.4458, 0.0699, 0.9259], ["P", "2a", 0.5692, 0.1035, 0.46], ["P", "2a", 0.6911, 0.1443, 0.2515], ["P", "2a", 0.863, 0.3569, 0.0104], ["P", "2a", 0.8982, 0.3617, 0.7331]]}}, "notes_on_the_results": {"notes": ["The crystal's relaxation moved far from the starting structure.", "The crystal's structure is within 0.1 Å of space group P2_1/c.", "Through their 12 P, Ba1 and Ba3 each share faces with 6 Ba, edges with 11 Ba, and corners with 3 Ba. Through its 6 P, Ba2 shares faces with 2 Ba, edges with 6 Ba, and corners with 6 Ba (Ba–P–Ba 147 to 154°).", "No moments survive from a start with parallel spins.", "The band gap is direct, at Γ.", "At its size, the gap in r²SCAN+rVV10 is typically 20 to 40% too narrow, by our tests, and can be under half the real one."]}, "run_times": {"relaxation_and_ground_state": ["The learned potential PET-MAD, first guess at the structure, which DFT may not use (18 atoms): 11 s on 4 vCPUs (AMD EPYC).", "r²SCAN+rVV10 single point (18 atoms, 18 k-points, spin-polarised): 35 s on 4 vCPUs (AMD EPYC).", "r²SCAN+rVV10 relaxation, 3 runs (18 atoms): from 15 s (40 k-points, 4 steps) to 38 s (48 k-points, 11 steps) on 16 vCPUs (AMD EPYC), summing to 72 s.", "r²SCAN+rVV10 single point with band energies, 2 runs (18 atoms, 48 k-points): 10 s (bands at 5 k-points) and 32 s (bands at 122 k-points) on 16 vCPUs (AMD EPYC).", "Together these used 33 vCPU-minutes."]}}